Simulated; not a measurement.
{"material": "LuNi4B", "space_group": "P6/mmm (191)", "method": "Plane-wave PAW DFT in our DFT code, on a perfect, fully ordered crystal, which may really be disordered, or stable only at another pressure or temperature. The main method, r²SCAN, relaxed it at 0 K within its space group, and searched its primitive cell for a lower electronic or magnetic state. Its Fermi surface is in r²SCAN, PBEsol, LAK (the meta-GGA of Lebeda, Aschebrock and Kümmel), HSE06 and r²SCAN with spin–orbit coupling, all from that structure and any moments, with no further search. Spin–orbit coupling is left out unless it's named. The interpolated bands were cut into sheets at a row of energies, for a thermal mean at 295 K, and Chambers's formula was summed over the electrons' semiclassical orbits on them, without magnetic breakdown. Except in any section on phonons, the scattering isn't calculated. Every state is assumed to have either the same mean free path λ or the same relaxation time, whose size then cancels from the weak-field Hall coefficient. In r²SCAN, PBEsol, LAK and r²SCAN with spin–orbit coupling the sheets are the program's coarser ones, since the run with the usual ones failed. The Hall tensors for assumed scattering in r²SCAN, PBEsol, LAK and r²SCAN with spin–orbit coupling, at 295 K, and any bands' parts of them, come instead from further runs, in which our own code summed the weak-field limit of Chambers's formula over the sheets' triangles, with no orbits. Those sheets were cut at the usual accuracy, though in LAK without the program's optional refinement.", "definitions": "The Hall tensor R is that of E = (R B) × J, and is negative for electrons. Its mean is a third of its trace. The Hall density is 1/|eR|, from that mean, and counts the carriers only for a single round pocket. ρλ is the resistivity times an equal path, and its mean is that of the mean conductivity. The Hall mobility is the size of the mean R over the mean resistivity, so in an anisotropic metal it mixes directions. It's left out where the anisotropy is extreme, or puts it above the mobility for every choice of axes. The ballistic conductance is per area of the named plane. x lies along a, y in the plane of a and b, and z at right angles to both.", "tests": "Our tests, as shares of a Hall tensor's largest component (or of 0.5e-10 m³/C, if that is more), for assumed scattering: in the main method, finer meshes and sheets moved about 4,000 metals' tensors at 0 K by a median 0.3%, about one in 100 by over 10%, and the worst by 56%. Our own sum over the triangles stands in for the orbits where the usual sheets failed, where ρλ differs over tenfold between directions, or where the tensors at 0 and 295 K lie very far apart. In PBEsol, VASP with BoltzTraP2 repeated 131 cells of up to 8 atoms within a median 2.5% for equal paths and 5% for equal times, though a tenth were over about 20% off, and the worst 73%. The finer settings moved the mean transverse magnetoresistance at 100 T nm by a median 0.3% of itself and up to 20%, where it's over 0.001%. HSE06's k-mesh is twice as coarse as the others', and neither it nor the phonons' meshes were tested.", "lab_check": "Our Hall coefficients missed their lab check, which was fixed beforehand for equal paths. In 15 nonmagnetic compounds at room temperature, two of them silicides and none an aluminide, the main method's differed from the measured ones by a median 59%, with one sign wrong, and 5 of 14 elements' signs were wrong too. For equal times the compounds' differed by 57%, with no sign wrong. With the phonons' own scattering they differed by 39%, with no sign wrong, in the 14 that gave a value. Most of the measurements are of films or were read off figures, and three doubtful ones were left out. Other studies of three of our worst misses, which we looked for only afterwards, differ from those used by up to tenfold and lie nearer to ours, so these figures may overstate our errors up to twofold.", "series": ["Crystals in P6/mmm with 2 B, 2+6 Ni and 1+1 X in the primitive cell: Hall coefficients"], "doubts": ["Some of these results are doubtful; see the notes after them."], "with_the_phonons'_scattering": "Its phonons weren't calculated, so its stability is unchecked too.", "Hall_coefficient_at_295_K_for_assumed_scattering_1e-10_m3_C": {"r²SCAN": {"equal_mean_free_paths": {"field along a": -0.298, "field along c": 1.25, "mean": 0.216}, "equal_relaxation_times": {"field along a": 1.59, "field along c": 2.27, "mean": 1.82}}, "PBEsol": {"equal_mean_free_paths": {"field along a": -0.261, "field along c": 2.05, "mean": 0.511}, "equal_relaxation_times": {"field along a": 1.56, "field along c": 2.77, "mean": 1.96}}, "LAK": {"equal_mean_free_paths": {"field along a": -0.291, "field along c": 1.51, "mean": 0.31}, "equal_relaxation_times": {"field along a": 1.72, "field along c": 2.43, "mean": 1.96}}, "HSE06": {"equal_mean_free_paths": {"field along a": 0.886, "field along c": 2.22, "mean": 1.33}, "equal_relaxation_times": {"field along a": 2.33, "field along c": 3.48, "mean": 2.71}}, "r²SCAN with spin–orbit coupling": {"equal_mean_free_paths": {"field along a": -0.083, "field along c": 0.991, "mean": 0.275}, "equal_relaxation_times": {"field along a": 1.91, "field along c": 2.35, "mean": 2.06}}}, "its_mean_for_equal_paths": {"sign": "All 5 methods with a value have it positive, though they share that assumption.", "range_across_methods_1e-10_m3_C": 1.11, "as_percent_of_their_mean_size": 210.0}, "from_that_mean": {"r²SCAN": {"sign": "as of holes", "Hall_density_1e22_per_cm3": 28.8, "Hall_density_per_atom": 3.41, "Hall_mobility_for_each_nm_of_path_cm2_V_s": 0.146}, "PBEsol": {"sign": "as of holes", "Hall_density_1e22_per_cm3": 12.2, "Hall_density_per_atom": 1.44, "Hall_mobility_for_each_nm_of_path_cm2_V_s": 0.343}, "LAK": {"sign": "as of holes", "Hall_density_1e22_per_cm3": 20.1, "Hall_density_per_atom": 2.38, "Hall_mobility_for_each_nm_of_path_cm2_V_s": 0.209}, "HSE06": {"sign": "as of holes", "Hall_density_1e22_per_cm3": 4.69, "Hall_density_per_atom": 0.555, "Hall_mobility_for_each_nm_of_path_cm2_V_s": 0.82}, "r²SCAN with spin–orbit coupling": {"sign": "as of holes", "Hall_density_1e22_per_cm3": 22.7, "Hall_density_per_atom": 2.68, "Hall_mobility_for_each_nm_of_path_cm2_V_s": 0.183}}, "by_band_in_r²SCAN_for_equal_paths": {"about": "The bands near the Fermi level, upwards in energy, but for those with next to no part. Two that a screw axis sticks together on a face of the zone count as one.", "bands": [{"percent_of_the_conductivity": 5.2, "part_of_the_mean_Hall_coefficient_1e-10_m3_C": 1.13}, {"percent_of_the_conductivity": 45.4, "part_of_the_mean_Hall_coefficient_1e-10_m3_C": 1.75}, {"percent_of_the_conductivity": 43.9, "part_of_the_mean_Hall_coefficient_1e-10_m3_C": -0.427}, {"percent_of_the_conductivity": 5.5, "part_of_the_mean_Hall_coefficient_1e-10_m3_C": -2.23}]}, "magnetoresistance": {"about": "The rise of the resistivity in a field, in % and to no finer than 0.001, for equal paths. It depends only on the field times the path. A mean is over fields and currents along x, y and z. These values have no lab check.", "transverse_mean": {"r²SCAN": {"100 T nm": 3.0, "1000 T nm": 58.0}, "PBEsol": {"100 T nm": 3.0, "1000 T nm": 60.0}, "LAK": {"100 T nm": 2.9, "1000 T nm": 57.0}, "HSE06": {"100 T nm": 2.2, "1000 T nm": 46.0}, "r²SCAN with spin–orbit coupling": {"100 T nm": 2.7, "1000 T nm": 57.0}}, "longitudinal_mean": {"r²SCAN": {"100 T nm": 1.7, "1000 T nm": 28.0}, "PBEsol": {"100 T nm": 1.7, "1000 T nm": 29.0}, "LAK": {"100 T nm": 1.6, "1000 T nm": 27.0}, "HSE06": {"100 T nm": 1.1, "1000 T nm": 21.0}, "r²SCAN with spin–orbit coupling": {"100 T nm": 1.4, "1000 T nm": 27.0}}, "in_r²SCAN_at_100_T_nm": {"field along x": {"current along x": 2.2, "current along y": 4.8, "current along z": 1.6}, "field along y": {"current along x": 4.8, "current along y": 2.3, "current along z": 1.6}, "field along z": {"current along x": 2.6, "current along y": 2.6, "current along z": 0.45}}}, "Fermi_surface": {"r²SCAN": {"rho_lambda_1e-16_ohm_m2": {"along a": 22.2, "along c": 8.94, "mean": 14.9}, "mean_speed_1e5_m_s": 4.38, "ballistic_conductance_1e15_S_m2": {"(0001)": 0.66, "(10-10)": 0.366, "(11-20)": 0.369, "(10-11)": 0.509}}, "PBEsol": {"rho_lambda_1e-16_ohm_m2": {"along a": 22.1, "along c": 9.03, "mean": 14.9}, "mean_speed_1e5_m_s": 4.19, "ballistic_conductance_1e15_S_m2": {"(0001)": 0.655, "(10-10)": 0.369, "(11-20)": 0.371, "(10-11)": 0.508}}, "LAK": {"rho_lambda_1e-16_ohm_m2": {"along a": 22.3, "along c": 8.92, "mean": 14.9}, "mean_speed_1e5_m_s": 4.34, "ballistic_conductance_1e15_S_m2": {"(0001)": 0.66, "(10-10)": 0.364, "(11-20)": 0.368, "(10-11)": 0.509}}, "HSE06": {"rho_lambda_1e-16_ohm_m2": {"along a": 25.5, "along c": 9.38, "mean": 16.2}, "mean_speed_1e5_m_s": 6.2, "ballistic_conductance_1e15_S_m2": {"(0001)": 0.625, "(10-10)": 0.322, "(11-20)": 0.328, "(10-11)": 0.466}}, "r²SCAN with spin–orbit coupling": {"rho_lambda_1e-16_ohm_m2": {"along a": 22.8, "along c": 8.97, "mean": 15.1}, "mean_speed_1e5_m_s": 4.31, "ballistic_conductance_1e15_S_m2": {"(0001)": 0.656, "(10-10)": 0.358, "(11-20)": 0.361, "(10-11)": 0.503}}}, "at_0_K": {"Hall_coefficient_1e-10_m3_C": {"r²SCAN": {"equal_mean_free_paths": {"field along a": -0.407, "field along c": 1.65, "mean": 0.28}, "equal_relaxation_times": {"field along a": 1.54, "field along c": 2.11, "mean": 1.73}}}, "largest_change_of_a_component_with_finer_meshes_and_sheets_in_r²SCAN": {"equal_mean_free_paths": {"1e-10_m3_C": 0.006, "percent_of_the_largest_component": 0.4}, "equal_relaxation_times": {"1e-10_m3_C": 0.005, "percent_of_the_largest_component": 0.2}}}, "copper_calculated_likewise": {"Hall_coefficient_at_295_K_1e-10_m3_C": {"with_the_phonons'_scattering": {"r²SCAN": -0.399, "PBEsol": -0.389, "RPBE": -0.477}, "equal_mean_free_paths": {"r²SCAN": -0.357, "PBEsol": -0.358, "LAK": -0.35, "HSE06": -0.375}, "equal_relaxation_times": {"r²SCAN": -0.452, "PBEsol": -0.453, "LAK": -0.444, "HSE06": -0.472}}, "transverse_magnetoresistance_at_100_T_nm_percent": {"r²SCAN": 0.027, "PBEsol": 0.027, "LAK": 0.027, "HSE06": 0.028}}, "structure_in_r²SCAN": {"conventional_cell": {"lengths_A": [4.8844, 4.8844, 6.8639], "angles_deg": [90.0, 90.0, 120.0]}, "primitive_vectors_A": [[4.8844, 0.0, 0.0], [-2.4422, 4.23, 0.0], [0.0, 0.0, 6.8639]], "fractional_sites": [["Lu", 0.0, 0.0, 0.0], ["Lu", 0.0, 0.0, 0.5], ["Ni", 0.3333, 0.6667, 0.0], ["Ni", 0.6667, 0.3333, 0.0], ["Ni", 0.5, 0.0, 0.2907], ["Ni", 0.0, 0.5, 0.2907], ["Ni", 0.5, 0.5, 0.2907], ["Ni", 0.0, 0.5, 0.7093], ["Ni", 0.5, 0.0, 0.7093], ["Ni", 0.5, 0.5, 0.7093], ["B", 0.3333, 0.6667, 0.5], ["B", 0.6667, 0.3333, 0.5]]}, "notes_on_the_results": {"doubts": ["In HSE06 the program warned of a possible lower state, with a gap or unpaired spins, though true metals can get that warning too. None was searched for.", "For a field along at least one axis, the Hall coefficient's sign depends on the scattering.", "In r²SCAN its bands' parts of the mean Hall coefficient for equal paths nearly cancel, so unequal scattering could change even its sign.", "In r²SCAN its ρλ differs 2.5-fold between directions, so a polycrystal's Hall coefficient can lie far from this mean."]}, "run_times": ["r²SCAN relaxation of the crystal, with a search for lower electronic states, in our DFT code (12 atoms): 290 s on 32 vCPUs (AMD EPYC 9755).", "r²SCAN Fermi sheets at 295 K, with their orbits in a magnetic field, in our DFT code, in which at least one calculation stopped for want of memory: 146 s on 16 vCPUs (Intel Xeon).", "r²SCAN Fermi sheets at 295 K, with their orbits in a magnetic field, in our DFT code (12 atoms): 48 s on 16 vCPUs (AMD EPYC).", "r²SCAN Fermi sheets at 0 K, with their orbits in a magnetic field, in our DFT code, 2 runs (12 atoms): 26 to 53 s each on 16 vCPUs (AMD EPYC).", "PBEsol Fermi sheets at 295 K, with their orbits in a magnetic field, in our DFT code, in which at least one calculation stopped for want of memory: 92 s on 16 vCPUs (AMD EPYC).", "PBEsol Fermi sheets at 295 K, with their orbits in a magnetic field, in our DFT code (12 atoms): 54 s on 16 vCPUs (Intel Xeon).", "LAK Fermi sheets at 295 K, with their orbits in a magnetic field, in our DFT code, in which at least one calculation stopped for want of memory: 162 s on 16 vCPUs (AMD EPYC).", "LAK Fermi sheets at 295 K, with their orbits in a magnetic field, in our DFT code (12 atoms): 74 s on 16 vCPUs (AMD EPYC 9755).", "HSE06 Fermi sheets at 295 K, with their orbits in a magnetic field, in our DFT code (12 atoms): 575 s on 16 vCPUs (Intel Xeon).", "r²SCAN with spin–orbit coupling Fermi sheets at 295 K, with their orbits in a magnetic field, in our DFT code, in which at least one calculation stopped for want of memory: 265 s on 16 vCPUs (AMD EPYC).", "r²SCAN with spin–orbit coupling Fermi sheets at 295 K, with their orbits in a magnetic field, in our DFT code (12 atoms): 114 s on 16 vCPUs (AMD EPYC 9755).", "r²SCAN Fermi sheets at 295 K, for the sum over their triangles, in our DFT code (12 atoms): 205 s on 16 vCPUs (AMD EPYC 9755).", "PBEsol Fermi sheets at 295 K, for the sum over their triangles, in our DFT code, 2 runs (12 atoms): 42 to 164 s each on 16 vCPUs (AMD EPYC, Intel Xeon).", "LAK Fermi sheets at 295 K, for the sum over their triangles, in our DFT code (12 atoms): 48 s on 16 vCPUs (AMD EPYC).", "r²SCAN with spin–orbit coupling Fermi sheets at 295 K, for the sum over their triangles, in our DFT code, 2 runs (12 atoms): 109 to 1,608 s each on 16 vCPUs (AMD EPYC, Intel Xeon)."]}